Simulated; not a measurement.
{"formula": "Sr4CaY3Te8", "space_group": "R-3m", "property": "orbital make-up of the electronic states", "method": {"name": "r²SCAN+rVV10, with Löwdin's projections of the states", "program": "our DFT code", "known_error": "In our tests on 61 crystals, our DFT code and VASP agreed within 0.05 eV on a centre and 1 point on a share nine times in ten, but another choice of orbitals often changes a share by 10 to 60% of itself, and typically moves a centre by 0.1 eV, or by 0.3 for an early metal's d and 0.7 for a metal's p."}, "notes": ["Our DFT code projects the states on free atoms' orbitals, made orthogonal by Löwdin's method, and our own script averages over energy, so counts and shares are approximate.", "A shell's centre is the mean energy of the middle 80% of its filled states, over all its element's atoms, and its marks are the means around their 10% and 90% points. Its count includes its share of the bonds, so a formally empty shell has one too.", "Energies are from the Fermi level, and states are counted down to −17 eV. A shell may have gaps between its marks, so its centre is a mean and needn't be a level. Weight in a distant band can pull a mark far out, and the centre too.", "Densities of states are of both spins, and are converged to about 5%, except beside narrow peaks and in dips. Those at the Fermi level are averaged over about 0.1 eV, so beside a steep edge they take in its tail.", "The rest of the states lies in shells that aren't named, such as most elements' outer s, or in no orbital, as between the atoms. Most metals' empty p shells aren't projected on, so their neighbours' counts and shares take in part of that weight.", "The empty d shells of Sr and Ca are projected on for the shares, and not for the counts.", "The d shells of Sr, Ca and Y are wide enough to take in part of the neighbours' states, so their weight in the filled states and at the Fermi level can be too high.", "These states are calculated without spin–orbit coupling, which would split Te 5p."], "structure": {"cell": {"a": 8.994, "c": 22.394}, "sites": [["Sr", "3a", 0, 0, 0], ["Sr", "9e", 0.5, 0, 0], ["Ca", "3b", 0, 0, 0.5], ["Y", "9d", 0.5, 0, 0.5], ["Te", "6c", 0, 0, 0.244], ["Te", "18h", 0.1653, 0.8347, 0.0891]], "relaxed_in": "r²SCAN+rVV10", "starting_structure": "a calculated one from the Alexandria database"}, "values": {"filled_shells": {"Y 4d": {"electrons_per_atom": 2.1, "centre_eV": null, "lower_mark_eV": null, "upper_mark_eV": -0.2}, "Te 5s": {"electrons_per_atom": 1.7, "centre_eV": -12.47, "lower_mark_eV": -12.8, "upper_mark_eV": -12.3}, "Te 5p": {"electrons_per_atom": 5.0, "centre_eV": -4.09, "lower_mark_eV": -5.2, "upper_mark_eV": -3.2}}, "states_at_the_fermi_level_per_eV_per_atom": 0.4, "mean_states_per_eV_per_atom_in_ranges_from_the_fermi_level": {"−1.5 to 0 eV": 0.12, "−0.3 to 0 eV": 0.32, "0 to 0.3 eV": 0.42, "0 to 1.5 eV": 0.61}, "shares_at_the_fermi_level_percent": {"Y 4d": 58, "Sr 4d": 23, "Te 5p": 7, "Ca 3d": 4, "Te 5s": 1, "the rest": 7}, "states_at_the_fermi_level_per_eV_per_atom_of_its_element": {"Sr 4d": 0.37, "Ca 3d": 0.28, "Y 4d": 1.23, "Te 5s": 0.004, "Te 5p": 0.057}}, "ground_state": {"method": "r²SCAN+rVV10", "program": "our DFT code", "energy_above_hull_meV_per_atom": 33, "magnetic_order": "none"}, "notes_on_the_results": {"notes": ["Part of Y 4d lies far down, among the s bands, which pull its lower mark down to −9.3 eV, and can pull its centre too, which comes out at −3.40 eV, so neither is given as a value.", "Within 1.5 eV of the Fermi level the density of states, per eV and atom and averaged over about 0.1 eV, is highest (1.12) at the upper end of that range. Unaveraged, it is under 0.002, as in a gap or a very light band, from about −2.41 to −0.96 eV."]}, "run_times": {"this_property": ["Our DFT code, r²SCAN+rVV10 single point with density of states, 2 runs (16 atoms, 5×5×5 k-mesh, 9×9×9 k-mesh for the density of states): 37 to 39 s each on 16 vCPUs (AMD EPYC).", "Of these, the runs added for the analysis of the shells (methods run: r²SCAN+rVV10) used 9.9 vCPU-minutes.", "Of these, the runs added for the analysis of the Fermi level (methods run: r²SCAN+rVV10) used 10 vCPU-minutes.", "A calculation may also rest on runs that weren't added for it."]}}